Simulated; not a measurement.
{"formula": "CuPdSe3", "space_group": "P2_1/m", "property": "relaxed structure and formation energy", "method": {"name": "r²SCAN", "program": "dft", "known_error": "On compounds other than oxides and halides in our tests, it missed measured formation enthalpies by 0.06 eV per atom and volumes by 1.6% on average. Its competing phases and elements may have used any of our builds. Put on one zero, their energies agreed within 0.13 meV per atom in nine of ten, but about one magnetic run in fifty ended in another state."}, "notes": ["A learned potential took the relaxation's first steps, and DFT finished it. No distortion of lower symmetry was looked for, except any that an order of spins or orbitals brings, so the crystal may be unstable against one.", "The hull is built from a list of measured and predicted phases of these elements, in the same method. Most of those were relaxed by a learned potential and then loosely by DFT, which in a few left the potential's cell as it was.", "In our tests the cohesive energies of 22 transition metals missed by 0.4 eV per atom on average, and a compound carries its elements' errors in proportion.", "The states at the Fermi level are averaged over about 0.1 eV.", "A label such as Se1 counts that element's sites, in the structure's order.", "The formation energy is relative to fcc Cu, fcc Pd (ferromagnetic in r²SCAN, unlike the real metal; the moments lower that metal by about 10 meV per Pd atom) and trigonal Se.", "Our list of phases has no other structure of this formula, so none was compared."], "values": {"formation_energy_eV_per_atom": -0.188, "energy_above_hull_meV_per_atom": 88, "cohesive_energy_eV_per_atom": 3.3, "band_gap_eV": 0.0, "states_at_fermi_level_per_eV_per_atom": 0.38, "unenhanced_sommerfeld_coefficient_mJ_per_K2_per_mol_of_atoms": 0.9, "density_g_per_cm3": 6.52, "volume_Å3_per_atom": 20.73, "magnetic_order": "none", "dimensions_of_bonding": 3, "is_polar": false, "nearest_neighbours_Å": {"Cu–Se": 2.35, "Pd–Se": 2.5}, "neighbours": {"Cu": "4 Se (1 at 2.35, 1 at 2.36 and 2 at 2.40 Å) [CuSe₄, with angles of 94, 99, 105 and 158°]", "Pd": "6 Se at 2.50 to 2.65 Å [PdSe₆ octahedron, angles 82 to 99°]", "Se1": "3 Cu (1 at 2.36 and 2 at 2.40 Å) and 1 Pd at 2.64 Å", "Se2": "3 Pd (2 at 2.54 and 1 at 2.65 Å) and 1 Se at 2.70 Å", "Se3": "1 Cu at 2.35 Å, 2 Pd at 2.50 Å and 1 Se at 2.70 Å"}, "shortest_distances_of_other_pairs_Å": {"Cu–Cu": 3.25, "Pd–Pd": 3.8}, "lowest_mixture_of_other_formulas": [{"formula": "PdSe2", "space_group": "Pbca", "share_of_atoms": 0.6, "formation_energy_eV_per_atom": -0.325, "structure_is_from": "the Materials Project"}, {"formula": "CuSe", "space_group": "P-3m1", "share_of_atoms": 0.4, "formation_energy_eV_per_atom": -0.203, "structure_is_from": "our own calculations"}], "energy_above_that_mixture_meV_per_atom": 88}, "structure": {"cell": {"a": 4.98, "b": 3.802, "c": 11.266, "beta": 103.66}, "sites": [["Cu", "2e", 0.2215, 0.25, 0.091], ["Pd", "2e", 0.1221, 0.25, 0.6534], ["Se", "2e", 0.0459, 0.25, 0.8772], ["Se", "2e", 0.2065, 0.25, 0.4295], ["Se", "2e", 0.5538, 0.25, 0.278]], "relaxed_in": "r²SCAN", "before_relaxation": {"source": "a calculated one from the Alexandria database", "space_group": "P2_1/m", "cell": {"a": 5.096, "b": 3.884, "c": 11.109, "beta": 102.6}, "sites": [["Cu", "2e", 0.2366, 0.25, 0.0891], ["Pd", "2e", 0.1242, 0.25, 0.6551], ["Se", "2e", 0.0212, 0.25, 0.8749], ["Se", "2e", 0.1945, 0.25, 0.4273], ["Se", "2e", 0.562, 0.25, 0.2773]]}}, "notes_on_the_results": {"notes": ["Through its 4 Se, Cu shares edges with 2 Cu, and corners with 2 Cu (Cu–Se–Cu 105°) and 5 Pd. Through its 6 Se, Pd shares edges with 4 Pd, and corners with 5 Cu.", "Without a learned potential's first steps, DFT ends in a similar structure, which isn't clearly lower.", "No lower state came from starting with parallel or opposed spins."]}, "run_times": {"relaxation_and_ground_state": ["The learned potential PET-MAD, first guess at the structure, which DFT may not use (10 atoms): 12 s on 4 vCPUs (Intel Xeon).", "r²SCAN single point, 7 runs (10 atoms): from 26 s (50 k-points, spin-polarised) to 32 s (168 k-points, light settings) on 4 vCPUs (Intel Xeon), summing to 3.4 min.", "r²SCAN single point, 18 runs: from 6 s (10 atoms, 168 k-points, spin-polarised, light settings) to 69 s (20 atoms, 84 k-points, spin-polarised, light settings) on 16 vCPUs, summing to 5.7 min.", "r²SCAN relaxation, 4 runs (10 atoms): from 6 s (80 k-points, 7 steps) to 38 s (192 k-points, 9 steps) on 16 vCPUs, summing to 1.8 min.", "r²SCAN single point with band energies (10 atoms, 210 k-points, bands at 316 k-points): 27 s on 16 vCPUs (Intel Xeon).", "Together these used 2.4 vCPU-hours."]}}